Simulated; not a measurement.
{"series": "AlH3(N(CH3)3)* → AlH2(N(CH3)3)* + H* on Al₃Ti(110)", "what_changes": "the layer that covers the face", "about": "These values are gathered from the members' own records, and the series may have further members that aren't given here. A pair of members is compared in the methods that have both. The methods disagree on it if two put it in opposite orders, each by more than any stated margin, and it's otherwise too close to tell if one is within that margin. Signs are counted likewise. A percentage is null where the mean size is within the margin. Agreement between methods doesn't show that they're right.", "quantities": [{"quantity": "the top above the free molecule, in eV", "methods_and_checks": ["Plane-wave PAW DFT. rev-vdW-DF2 made the structures and vibrations, from starts that learned potentials proposed, and r²SCAN+rVV10, optB88-vdW and RPBE are single points on those structures. optB88-vdW is close kin to rev-vdW-DF2, so their agreement shows little. RPBE has no dispersion, so it binds large fragments too weakly, to the slab and to each other. A star marks what is adsorbed. Energies are electronic, with no zero-point energy unless they say so. PET-MAD ran with D3 dispersion. A covered cell keeps its whole layer, and no barrier to getting through that is counted. Against 15 barriers of small molecules on Ru, Rh, Ir and NiAl, derived from measurements (three are those of functionals that match molecular beams, one of them RPBE), the mean absolute error was 0.41 eV (46% of the mean size) in rev-vdW-DF2, 0.50 (55%) in r²SCAN+rVV10, 0.35 (39%) in optB88-vdW and 0.16 (18%) in RPBE. On average rev-vdW-DF2 put the 7 from the gas 0.56 eV (77%) too low, the 5 splittings on the surface 0.29 eV (31%) too low and the 3 recombinations 0.28 eV (22%) too high. In rev-vdW-DF2, 29 differences between them of over 0.2 eV (0.87 on average) were 58% off, and 86% had the right sign. So rev-vdW-DF2 missed our pass mark (0.2 eV and 25%, with differences under 50% off and 85% right in sign). RPBE met it. Trends between faces are barely tested. No measured case had a halogen, a precursor or a large ligand, or was on Mo or a silicide. That check is of clean faces. Among spectators only two values were checked, water's binding among O on Ru and CO's barrier to burning among O on Rh (with 0.44 of a layer, against the measured 0.5), and the mean absolute error was 0.18 eV (20% of the mean size) in rev-vdW-DF2, 0.33 (37%) in r²SCAN+rVV10, 0.18 (21%) in optB88-vdW and 0.27 (30%) in RPBE. These are too few for a pass."], "members": [{"member": "none", "rev-vdW-DF2": -1.4, "r²SCAN+rVV10": -1.62, "optB88-vdW": -1.27, "RPBE": -0.47}, {"member": "CH3CH(CH3)O*, 5 in the cell, or 3.6 a nm²", "note": "Its own record lists doubts. ", "rev-vdW-DF2": -0.74, "r²SCAN+rVV10": -0.93, "optB88-vdW": -0.75, "RPBE": 1.11}, {"member": "N(CH3)2*, 5 in the cell, or 3.6 a nm²", "note": "Its own record lists doubts. ", "r²SCAN+rVV10": -0.27, "optB88-vdW": -0.14, "RPBE": 1.18}, {"member": "I*, 9 in the cell, or 6.4 a nm²", "note": "Its own record lists doubts. ", "rev-vdW-DF2": -1.07, "r²SCAN+rVV10": -1.13, "optB88-vdW": -1.05, "RPBE": 0.36}, {"member": "Br*, 10 in the cell, or 7.1 a nm²", "note": "Its own record lists doubts. ", "r²SCAN+rVV10": -1.13, "optB88-vdW": -0.8, "RPBE": 0.72}, {"member": "CH3*, 10 in the cell, or 7.1 a nm²", "note": "Its own record lists doubts. ", "rev-vdW-DF2": -0.6, "r²SCAN+rVV10": -0.79, "optB88-vdW": -0.53, "RPBE": 1.17}, {"member": "Cl*, 14 in the cell, or 10.0 a nm²", "note": "On the lowest proposed path DFT found no saddle, and its products relaxed straight back to the reactants. The path may rise further, so the barrier is a lower bound for it. Its own record lists doubts. ", "rev-vdW-DF2": -0.71, "r²SCAN+rVV10": -0.61, "optB88-vdW": -0.77, "RPBE": 0.78}, {"member": "F*, 21 in the cell, or 15.0 a nm²", "note": "Its own record lists doubts. ", "r²SCAN+rVV10": 0.24, "optB88-vdW": -0.06, "RPBE": 1.3}, {"member": "Al*, 24 in the cell, or 17.1 a nm²", "note": "Its own record lists doubts.", "rev-vdW-DF2": -0.66, "r²SCAN+rVV10": -0.82, "optB88-vdW": -0.62, "RPBE": 0.07}, {"member": "Ti*, 25 in the cell, or 17.9 a nm²", "note": "Its own record lists doubts.", "rev-vdW-DF2": -4.26, "r²SCAN+rVV10": -4.56, "optB88-vdW": -4.14, "RPBE": -3.27}]}]}